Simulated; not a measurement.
{"material": "LaSi on InP(001)", "family": "semiconductors under one contact", "design": {"semiconductor": "InP", "face": "(001)", "contact": "LaSi"}, "name": "LaSi on InP(001)", "semiconductor": "InP", "semiconductor_face": "(001)", "contact": "LaSi", "contact_structure": "FeB type", "contact_space_group": "Pnma", "spin": "none, so any magnetic order is left out", "terminating_element": null, "segregated_element": null, "method": "Periodic cells of alternating semiconductor and contact, each with two interfaces and its own orientation of the contact, which takes the strain. The learned potential PET-MAD chose each cell's endings and arrangement. Our DFT code then relaxed all but the semiconductor's middle in r²SCAN (PAW, 480 eV). A barrier joins r²SCAN's Fermi level to the bulk's HSE06 band edges through the electrostatic potential in that middle, with spin–orbit coupling in the valence edge. It and the interface energy are means of the cell's two interfaces. The interface energy is against the bulk semiconductor and the strained contact, whose strain energy is the learned potential's, at the chemical potentials given, which are in the middle of any range that is left free, and against the pure element for any added atoms. That with no reservoir has each cell at the potentials that favour it least, of those that the two crystals allow. A relaxation has settled once its forces are under 0.12 eV/Å and the next step promises under 0.03 eV, or once they are under 0.35 eV/Å and two steps have gained under 0.03 eV.", "check_against_measurements": {"summary": "The calculated electron barriers were compared with 84 published values, for cleanly laid metals and a few silicides on 16 semiconductors, and their difference between two semiconductors under one contact was 0.42 eV off (root mean square), or 0.38 eV without two partly finished cases. Diamond, SiC, GaN and ZnO were then set aside, as their barriers had been 0.6 to 1.2 eV off in separate checks of changing the contact, and on the other eleven it was 0.30 eV off, against 0.58 eV for predicting none, with barriers that were 0.16 eV too low on average, and nearly 0.4 eV on ZnS, ZnTe and CdTe. The difference between two contacts on one III–V crystal was worse than predicting none, and so was that between two nitrides or other such compounds on Si or Ge. On Ge, counting a later comparison, six of the seven contacts that were calculated under 0.35 eV measure 0.49 to 0.60. The ordered alloys, InAs, GaSb, AlSb, AlP, BP, BAs, BeTe, CdSe, the polar faces of CdS, compound contacts on any of these but Si and Ge, hole barriers, interface energies and the effect of changing the face are unchecked.", "properties": {"electron barrier": {"bar": "missed, with an error in a change of 0.42 eV, against a bar of 0.40 and 1.50 for predicting no change, once two partly finished cases are counted", "least_change_taken_as_resolved": "0.45 eV"}}, "failed": {"a barrier's change between two contacts on one III–V crystal": "an error in a change of 0.22 eV, against a bar of 0.40 and 0.17 for predicting no change", "a barrier's change between two nitrides or other such compounds on Si or Ge": "an error in a change of 0.36 eV, against a bar of 0.40 and 0.26 for predicting no change"}}, "notes": ["every interface is clean and at 0 K; the search lets the outer 3 to 4 Å of each crystal mix, which for a reactive metal can take up most or all of the contact, as that may be only 11 Å thick", "the search is short and can miss the lowest arrangement, and the barriers have no image lowering or band bending", "the k-mesh is shifted to leave out the zone's centre, so states at a band's very edge aren't sampled; a negative barrier means that the Fermi level lies in the band, and its size is rough", "VASP supplied the band edges' small steps from the k-mesh to the true extrema, and the spin–orbit shift"], "caution": "Some of these results are doubtful; see the notes after them.", "electron_barrier_eV": 0.48, "hole_barrier_eV": 0.85, "hse06_band_gap_eV": 1.34, "interface_energy_J_per_m2": -0.94, "interface_energy_with_no_reservoir_J_per_m2": -0.09, "values_are": "means over the cells", "cells_without_a_result": 0, "barrier_standard_error_eV": 0.19, "barrier_standard_error_is": "from the difference between a cell's two interfaces", "chemical_potentials_against_the_elements_eV": {"In": -0.38, "P": -0.38, "La": -0.8, "Si": -0.8}, "cells": [{"contact_face": "(001)", "contact_strains_percent": [4.1, -1.7], "area_angstrom2": 69.7, "formula": "In34La22P36Si16", "electron_barrier_eV": 0.41, "hole_barrier_eV": 0.93, "interface_energy_J_per_m2": -1.07, "rough_electron_barriers_at_the_semiconductors_upper_and_lower_faces_from_the_field_in_its_middle_eV": [0.33, 0.49], "k_mesh": [4, 4, 1], "largest_force_eV_per_angstrom": 0.057, "relaxation_settled": true, "thickest_mixed_layer_angstrom": 3.0, "contact_atoms": 38, "contact_atoms_over_3.6_angstrom_from_the_semiconductors": 20, "structure_from_the_learned_potential": {"lattice_angstrom": [[8.349, 0.0, 0.0], [0.0, 8.349, 0.0], [2.114, 0.843, 40.929]], "species": ["La", "La", "Si", "Si", "Si", "Si", "La", "La", "P", "P", "La", "La", "P", "P", "In", "La", "In", "In", "In", "In", "P", "P", "P", "P", "In", "In", "In", "In", "P", "P", "P", "P", "In", "In", "In", "In", "P", "P", "P", "P", "In", "In", "In", "In", "P", "P", "P", "P", "In", "In", "In", "In", "P", "P", "P", "P", "In", "In", "In", "In", "P", "P", "P", "P", "In", "In", "In", "In", "P", "P", "P", "P", "In", "In", "In", "In", "La", "In", "P", "P", "La", "La", "P", "P", "La", "La", "Si", "Si", "Si", "Si", "La", "La", "La", "La", "Si", "Si", "Si", "Si", "La", "La", "La", "La", "Si", "Si", "Si", "Si", "La", "La"], "cartesian_positions_angstrom": [[8.343, 7.027, -16.764], [4.169, 7.078, -16.69], [2.094, 4.632, -16.627], [6.238, 4.631, -16.626], [8.343, 4.086, -15.467], [4.167, 4.074, -15.429], [2.072, 1.869, -14.362], [6.263, 1.87, -14.366], [8.342, 8.055, -14.106], [4.166, 8.078, -13.951], [6.231, 5.887, -13.611], [2.107, 5.886, -13.608], [8.34, 3.794, -13.228], [4.166, 3.723, -13.196], [8.341, 7.848, -11.471], [4.178, 0.385, -11.102], [6.854, 2.135, -10.681], [1.505, 2.137, -10.675], [5.976, 6.179, -10.258], [2.35, 6.189, -10.259], [2.01, 4.053, -8.92], [6.339, 4.048, -8.92], [2.182, 0.075, -8.85], [6.171, 0.068, -8.848], [4.174, 4.085, -7.482], [4.175, 8.346, -7.258], [-0.0, 4.202, -7.346], [0.0, 8.39, -7.449], [4.175, 6.175, -5.93], [4.175, 2.106, -5.866], [0.001, 6.313, -5.92], [0.001, 2.09, -5.907], [6.262, 2.087, -4.428], [6.262, 6.262, -4.428], [2.087, 2.087, -4.428], [2.087, 6.262, -4.428], [6.262, 4.174, -2.952], [6.262, 0.0, -2.952], [2.087, 4.174, -2.952], [2.087, 0.0, -2.952], [0.0, 8.349, -1.476], [0.0, 4.174, -1.476], [4.174, 8.349, -1.476], [4.174, 4.174, -1.476], [0.0, 2.087, 0.0], [0.0, 6.262, 0.0], [4.174, 2.087, 0.0], [4.174, 6.262, 0.0], [2.087, 6.262, 1.476], [2.087, 2.087, 1.476], [6.262, 6.262, 1.476], [6.262, 2.087, 1.476], [2.087, 0.0, 2.952], [2.087, 4.174, 2.952], [6.262, 0.0, 2.952], [6.262, 4.174, 2.952], [4.174, 4.174, 4.428], [4.174, 8.349, 4.428], [0.0, 4.174, 4.428], [0.0, 0.0, 4.428], [4.174, 6.272, 5.926], [4.127, 2.075, 5.899], [-0.001, 6.273, 5.927], [0.046, 2.075, 5.899], [6.26, 1.998, 7.268], [6.26, 6.271, 7.414], [2.085, 2.102, 7.45], [2.087, 6.305, 7.399], [6.263, 4.074, 8.69], [6.25, 0.02, 8.894], [2.089, 4.243, 8.971], [2.079, 8.342, 9.043], [4.273, 0.735, 10.41], [8.159, 3.82, 10.376], [8.224, 0.696, 10.43], [4.372, 3.846, 10.388], [2.084, 6.212, 11.299], [6.298, 6.061, 11.761], [2.105, 0.204, 13.239], [6.272, 0.268, 13.31], [0.026, 2.437, 13.476], [4.176, 2.441, 13.477], [2.096, 4.683, 13.863], [6.274, 4.604, 14.114], [8.344, 6.726, 14.708], [4.208, 6.724, 14.702], [2.104, 0.698, 15.438], [6.277, 0.693, 15.504], [4.174, 1.256, 16.613], [0.032, 1.257, 16.613], [2.104, 3.678, 16.631], [6.28, 3.622, 16.748], [6.28, 7.728, 18.226], [2.106, 7.729, 18.202], [0.024, 5.372, 18.348], [4.182, 5.371, 18.349], [6.278, 4.826, 19.686], [2.103, 4.816, 19.654], [0.024, 2.422, 19.629], [4.19, 2.422, 19.629], [0.018, 6.588, 21.271], [4.191, 6.588, 21.271], [6.277, 0.645, 21.222], [2.101, 0.65, 21.202], [8.363, 1.197, 22.506], [4.195, 1.197, 22.506], [6.28, 3.552, 22.755], [2.106, 3.552, 22.748]]}, "structure_relaxed_in_r2scan": {"lattice_angstrom": [[8.349, 0.0, 0.0], [0.0, 8.349, 0.0], [2.113, 0.954, 40.978]], "species": ["La", "La", "Si", "Si", "Si", "Si", "La", "La", "P", "P", "La", "La", "P", "P", "In", "La", "In", "In", "In", "In", "P", "P", "P", "P", "In", "In", "In", "In", "P", "P", "P", "P", "In", "In", "In", "In", "P", "P", "P", "P", "In", "In", "In", "In", "P", "P", "P", "P", "In", "In", "In", "In", "P", "P", "P", "P", "In", "In", "In", "In", "P", "P", "P", "P", "In", "In", "In", "In", "P", "P", "P", "P", "In", "In", "In", "In", "La", "In", "P", "P", "La", "La", "P", "P", "La", "La", "Si", "Si", "Si", "Si", "La", "La", "La", "La", "Si", "Si", "Si", "Si", "La", "La", "La", "La", "Si", "Si", "Si", "Si", "La", "La"], "cartesian_positions_angstrom": [[8.346, 6.949, -16.744], [4.171, 6.99, -16.686], [2.091, 4.572, -16.657], [6.251, 4.572, -16.657], [8.346, 4.059, -15.468], [4.171, 4.06, -15.435], [2.07, 1.825, -14.359], [6.273, 1.824, -14.359], [8.346, 7.976, -14.121], [4.172, 8.004, -13.959], [6.219, 5.811, -13.557], [2.124, 5.811, -13.556], [8.346, 3.709, -13.222], [4.171, 3.62, -13.21], [8.346, 7.89, -11.493], [4.173, 0.479, -11.109], [6.864, 2.177, -10.708], [1.483, 2.178, -10.708], [6.037, 6.281, -10.233], [2.308, 6.283, -10.233], [2.006, 4.096, -8.97], [6.342, 4.095, -8.969], [2.164, 0.134, -8.82], [6.183, 0.133, -8.82], [4.174, 4.093, -7.529], [4.173, 8.366, -7.244], [-0.0, 4.204, -7.378], [-0.001, 8.392, -7.418], [4.174, 6.174, -5.945], [4.174, 2.138, -5.87], [-0.0, 6.299, -5.92], [-0.0, 2.107, -5.899], [6.262, 2.087, -4.428], [6.262, 6.262, -4.428], [2.087, 2.087, -4.428], [2.087, 6.262, -4.428], [6.262, 4.174, -2.952], [6.262, 0.0, -2.952], [2.087, 4.174, -2.952], [2.087, 0.0, -2.952], [0.0, 8.349, -1.476], [0.0, 4.174, -1.476], [4.174, 8.349, -1.476], [4.174, 4.174, -1.476], [0.0, 2.087, 0.0], [0.0, 6.262, 0.0], [4.174, 2.087, 0.0], [4.174, 6.262, 0.0], [2.087, 6.262, 1.476], [2.087, 2.087, 1.476], [6.262, 6.262, 1.476], [6.262, 2.087, 1.476], [2.087, 0.0, 2.952], [2.087, 4.174, 2.952], [6.262, 0.0, 2.952], [6.262, 4.174, 2.952], [4.174, 4.174, 4.428], [4.174, 8.349, 4.428], [0.0, 4.174, 4.428], [0.0, 0.0, 4.428], [4.183, 6.269, 5.909], [4.123, 2.076, 5.902], [-0.003, 6.27, 5.909], [0.057, 2.075, 5.902], [6.265, 2.012, 7.271], [6.265, 6.28, 7.408], [2.091, 2.056, 7.483], [2.091, 6.298, 7.38], [6.27, 4.092, 8.714], [6.266, 0.027, 8.864], [2.096, 4.229, 8.926], [2.094, 8.298, 9.054], [4.318, 0.589, 10.49], [8.207, 3.746, 10.356], [8.218, 0.583, 10.489], [4.336, 3.752, 10.359], [2.096, 6.133, 11.281], [6.28, 6.055, 11.674], [2.104, 0.228, 13.272], [6.279, 0.29, 13.352], [0.029, 2.457, 13.418], [4.18, 2.458, 13.418], [2.104, 4.71, 13.892], [6.28, 4.663, 14.077], [8.338, 6.82, 14.684], [4.222, 6.82, 14.679], [2.106, 0.784, 15.458], [6.28, 0.779, 15.532], [4.182, 1.296, 16.68], [0.033, 1.295, 16.68], [2.108, 3.699, 16.625], [6.282, 3.657, 16.703], [6.282, 7.754, 18.224], [2.108, 7.751, 18.203], [0.027, 5.389, 18.349], [4.189, 5.389, 18.349], [6.284, 4.813, 19.763], [2.109, 4.817, 19.742], [0.03, 2.438, 19.633], [4.187, 2.438, 19.633], [0.015, 6.597, 21.329], [4.204, 6.598, 21.329], [6.284, 0.652, 21.21], [2.108, 0.65, 21.178], [8.371, 1.223, 22.566], [4.197, 1.222, 22.566], [6.284, 3.565, 22.823], [2.11, 3.564, 22.8]]}}, {"contact_face": "(100)", "contact_strains_percent": [-1.9, -2.8], "area_angstrom2": 69.7, "formula": "In32La33P37Si24", "electron_barrier_eV": 0.56, "hole_barrier_eV": 0.78, "interface_energy_J_per_m2": -0.8, "rough_electron_barriers_at_the_semiconductors_upper_and_lower_faces_from_the_field_in_its_middle_eV": [0.18, 0.93], "k_mesh": [4, 2, 1], "largest_force_eV_per_angstrom": 0.038, "relaxation_settled": true, "thickest_mixed_layer_angstrom": 2.7, "contact_atoms": 57, "contact_atoms_over_3.6_angstrom_from_the_semiconductors": 42, "structure_from_the_learned_potential": {"lattice_angstrom": [[4.174, 4.174, 0.0], [-8.349, 8.349, 0.0], [4.48, -0.548, 46.297]], "species": ["Si", "Si", "Si", "Si", "Si", "Si", "La", "La", "La", "La", "La", "La", "P", "P", "P", "In", "P", "La", "In", "La", "In", "In", "P", "P", "P", "P", "In", "In", "In", "In", "P", "P", "P", "P", "In", "In", "In", "In", "P", "P", "P", "P", "In", "In", "In", "In", "P", "P", "P", "P", "In", "In", "In", "In", "P", "P", "P", "P", "In", "In", "In", "In", "P", "P", "P", "P", "In", "In", "In", "In", "P", "P", "P", "P", "In", "In", "In", "La", "In", "P", "P", "P", "P", "P", "La", "La", "La", "La", "La", "La", "Si", "Si", "Si", "Si", "Si", "Si", "La", "La", "La", "La", "La", "La", "Si", "Si", "Si", "Si", "Si", "Si", "La", "La", "La", "La", "La", "La", "Si", "Si", "Si", "Si", "Si", "Si", "La", "La", "La", "La", "La", "La"], "cartesian_positions_angstrom": [[-5.394, 7.131, -17.354], [-2.534, 4.354, -17.312], [0.15, 1.652, -17.294], [-5.907, 9.472, -16.687], [-3.034, 6.656, -16.672], [-0.24, 3.954, -16.523], [-3.879, 11.563, -15.719], [-0.928, 8.685, -15.701], [1.805, 6.026, -15.51], [-4.544, 7.974, -14.301], [1.1, 2.336, -13.942], [-1.799, 5.39, -13.851], [-2.509, 10.035, -13.838], [3.088, 4.504, -13.447], [0.421, 7.372, -13.377], [-4.208, 10.931, -11.997], [-3.475, 6.886, -11.856], [-1.228, 8.918, -11.51], [-5.842, 8.237, -11.283], [1.953, 6.051, -11.179], [1.262, 2.482, -10.279], [-1.624, 6.031, -10.114], [-2.121, 3.874, -8.925], [2.013, 4.425, -8.821], [-2.04, 8.284, -8.822], [-6.266, 8.7, -8.826], [4.129, 4.124, -7.442], [-0.069, 4.144, -7.337], [0.019, 8.339, -7.363], [-4.152, 8.379, -7.414], [0.0, 2.034, -5.9], [-0.008, 6.248, -5.879], [-4.177, 6.28, -5.915], [-4.16, 10.442, -5.899], [-2.087, 10.436, -4.428], [-6.262, 10.436, -4.428], [2.087, 6.262, -4.428], [-2.087, 6.262, -4.428], [-6.262, 8.349, -2.952], [2.087, 4.174, -2.952], [-2.087, 4.174, -2.952], [-2.087, 8.349, -2.952], [0.0, 8.349, -1.476], [-4.174, 8.349, -1.476], [4.174, 4.174, -1.476], [0.0, 4.174, -1.476], [-4.174, 6.262, 0.0], [-4.174, 10.436, 0.0], [0.0, 2.087, 0.0], [0.0, 6.262, 0.0], [2.087, 6.262, 1.476], [-2.087, 6.262, 1.476], [-2.087, 10.436, 1.476], [2.087, 2.087, 1.476], [-2.087, 4.174, 2.952], [-2.087, 8.349, 2.952], [-6.262, 8.349, 2.952], [2.087, 4.174, 2.952], [4.174, 4.174, 4.428], [0.0, 4.174, 4.428], [0.0, 8.349, 4.428], [-4.174, 8.349, 4.428], [0.076, 2.101, 5.943], [0.003, 6.253, 5.912], [-4.184, 6.254, 5.889], [-4.216, 10.439, 5.912], [-2.104, 10.488, 7.313], [2.134, 2.062, 7.523], [2.129, 6.255, 7.332], [-2.107, 6.241, 7.355], [-2.257, 4.144, 8.811], [-2.186, 8.346, 8.846], [-6.306, 8.271, 8.934], [2.125, 4.288, 8.952], [-0.143, 4.333, 10.118], [-4.188, 7.597, 10.381], [-4.278, 4.454, 10.419], [-2.883, 10.477, 10.908], [3.15, 4.96, 11.239], [0.762, 2.478, 11.568], [-0.536, 6.336, 11.793], [1.386, 6.059, 12.854], [-1.439, 9.149, 13.017], [-4.317, 11.643, 13.052], [-3.374, 6.812, 13.513], [-6.289, 9.494, 13.643], [-0.685, 3.968, 13.656], [-0.002, 7.569, 14.989], [-2.807, 10.331, 15.158], [2.737, 4.744, 15.186], [-2.054, 5.488, 16.113], [-4.813, 8.202, 16.139], [0.73, 2.657, 16.163], [-1.63, 3.153, 16.772], [-4.38, 5.891, 16.796], [-7.163, 8.69, 16.816], [0.446, 5.191, 18.046], [-2.315, 7.963, 18.056], [-5.104, 10.737, 18.071], [-0.237, 1.724, 19.215], [-3.011, 4.501, 19.213], [-5.782, 7.282, 19.229], [1.855, 3.799, 20.475], [-0.929, 6.576, 20.476], [-3.704, 9.367, 20.484], [1.432, 6.16, 21.033], [-1.346, 8.939, 21.037], [-4.132, 11.731, 21.037], [-0.651, 4.073, 22.302], [-3.434, 6.856, 22.303], [-6.215, 9.643, 22.305], [2.826, 4.775, 23.478], [0.044, 7.556, 23.476], [-2.738, 10.339, 23.478], [0.742, 2.683, 24.744], [-2.041, 5.47, 24.743], [-4.827, 8.248, 24.744], [-1.62, 3.109, 25.302], [-4.405, 5.888, 25.304], [-7.188, 8.67, 25.303], [0.485, 5.186, 26.556], [-2.326, 7.988, 26.561], [-5.087, 10.767, 26.559], [-0.214, 1.706, 27.72], [-3.038, 4.474, 27.718], [-5.817, 7.294, 27.728]]}, "structure_relaxed_in_r2scan": {"lattice_angstrom": [[4.174, 4.174, 0.0], [-8.349, 8.349, 0.0], [4.471, -0.544, 46.585]], "species": ["Si", "Si", "Si", "Si", "Si", "Si", "La", "La", "La", "La", "La", "La", "P", "P", "P", "In", "P", "La", "In", "La", "In", "In", "P", "P", "P", "P", "In", "In", "In", "In", "P", "P", "P", "P", "In", "In", "In", "In", "P", "P", "P", "P", "In", "In", "In", "In", "P", "P", "P", "P", "In", "In", "In", "In", "P", "P", "P", "P", "In", "In", "In", "In", "P", "P", "P", "P", "In", "In", "In", "In", "P", "P", "P", "P", "In", "In", "In", "La", "In", "P", "P", "P", "P", "P", "La", "La", "La", "La", "La", "La", "Si", "Si", "Si", "Si", "Si", "Si", "La", "La", "La", "La", "La", "La", "Si", "Si", "Si", "Si", "Si", "Si", "La", "La", "La", "La", "La", "La", "Si", "Si", "Si", "Si", "Si", "Si", "La", "La", "La", "La", "La", "La"], "cartesian_positions_angstrom": [[-5.411, 7.12, -17.417], [-2.544, 4.343, -17.382], [0.136, 1.638, -17.37], [-5.892, 9.478, -16.766], [-3.032, 6.674, -16.742], [-0.207, 3.971, -16.633], [-3.916, 11.552, -15.737], [-0.947, 8.668, -15.734], [1.805, 6.015, -15.526], [-4.573, 7.956, -14.294], [1.055, 2.312, -13.977], [-1.767, 5.399, -13.88], [-2.518, 10.023, -13.882], [3.067, 4.481, -13.456], [0.432, 7.427, -13.437], [-4.113, 11.009, -12.006], [-3.478, 6.855, -11.861], [-1.255, 8.911, -11.527], [-5.728, 8.29, -11.203], [1.91, 6.084, -11.151], [1.19, 2.505, -10.231], [-1.591, 6.014, -10.125], [-2.107, 3.869, -8.907], [2.019, 4.452, -8.81], [-2.056, 8.287, -8.833], [-6.268, 8.743, -8.785], [4.126, 4.121, -7.418], [-0.062, 4.148, -7.324], [0.006, 8.331, -7.375], [-4.135, 8.366, -7.393], [-0.001, 2.039, -5.892], [-0.009, 6.25, -5.872], [-4.177, 6.264, -5.91], [-4.162, 10.434, -5.888], [-2.087, 10.436, -4.428], [-6.262, 10.436, -4.428], [2.087, 6.262, -4.428], [-2.087, 6.262, -4.428], [-6.262, 8.349, -2.952], [2.087, 4.174, -2.952], [-2.087, 4.174, -2.952], [-2.087, 8.349, -2.952], [0.0, 8.349, -1.476], [-4.174, 8.349, -1.476], [4.174, 4.174, -1.476], [0.0, 4.174, -1.476], [-4.174, 6.262, 0.0], [-4.174, 10.436, 0.0], [0.0, 2.087, 0.0], [0.0, 6.262, 0.0], [2.087, 6.262, 1.476], [-2.087, 6.262, 1.476], [-2.087, 10.436, 1.476], [2.087, 2.087, 1.476], [-2.087, 4.174, 2.952], [-2.087, 8.349, 2.952], [-6.262, 8.349, 2.952], [2.087, 4.174, 2.952], [4.174, 4.174, 4.428], [0.0, 4.174, 4.428], [0.0, 8.349, 4.428], [-4.174, 8.349, 4.428], [0.087, 2.098, 5.925], [0.005, 6.25, 5.899], [-4.185, 6.258, 5.878], [-4.234, 10.438, 5.898], [-2.124, 10.484, 7.292], [2.127, 2.041, 7.518], [2.14, 6.24, 7.298], [-2.101, 6.25, 7.335], [-2.263, 4.128, 8.754], [-2.177, 8.344, 8.807], [-6.348, 8.273, 8.915], [2.139, 4.284, 8.932], [-0.148, 4.323, 10.047], [-4.196, 7.613, 10.309], [-4.25, 4.506, 10.364], [-2.864, 10.472, 10.878], [3.133, 4.907, 11.246], [0.747, 2.476, 11.539], [-0.536, 6.351, 11.731], [1.34, 6.055, 12.816], [-1.364, 9.232, 13.03], [-4.342, 11.557, 13.027], [-3.385, 6.861, 13.491], [-6.325, 9.412, 13.573], [-0.72, 3.968, 13.556], [0.007, 7.547, 14.924], [-2.848, 10.283, 15.157], [2.715, 4.763, 15.052], [-2.051, 5.503, 16.107], [-4.824, 8.2, 16.143], [0.757, 2.703, 16.13], [-1.628, 3.139, 16.757], [-4.396, 5.87, 16.779], [-7.215, 8.698, 16.772], [0.47, 5.232, 18.042], [-2.3, 7.994, 18.071], [-5.093, 10.768, 18.076], [-0.212, 1.759, 19.227], [-2.973, 4.527, 19.233], [-5.776, 7.311, 19.243], [1.828, 3.791, 20.537], [-0.95, 6.571, 20.54], [-3.73, 9.348, 20.546], [1.458, 6.192, 21.07], [-1.322, 8.975, 21.075], [-4.115, 11.755, 21.063], [-0.674, 4.062, 22.383], [-3.461, 6.848, 22.385], [-6.245, 9.628, 22.375], [2.81, 4.764, 23.566], [0.018, 7.53, 23.576], [-2.763, 10.325, 23.571], [0.77, 2.717, 24.88], [-2.033, 5.485, 24.893], [-4.808, 8.282, 24.882], [-1.638, 3.081, 25.416], [-4.442, 5.869, 25.412], [-7.207, 8.664, 25.412], [0.496, 5.212, 26.721], [-2.318, 8.006, 26.723], [-5.06, 10.804, 26.727], [-0.188, 1.733, 27.912], [-3.035, 4.488, 27.873], [-5.792, 7.303, 27.897]]}}], "notes_on_the_results": {"notes": ["in cell 2 the two interfaces together are rich in the semiconductor's anions, as the search could choose among a face's endings and add atoms; a real contact with fewer to draw on could have another barrier", "in all of its cells the two crystals have mixed, so the interface isn't abrupt: the barrier there is that of the mixed layer found, and not of the contact's own crystal and face, and the interface energy includes the heat of that reaction, as far as this thin cell and short search let it go", "the search could add or remove atoms at the chemical potentials given, as if from a reservoir, and the interface energy includes what that gained; had the two crystals been their only source, with pure elements left over, the same cells would give −0.09 J/m², or less if those elements reacted in turn"]}, "run_times": ["structure search with the learned potential PET-MAD, 3 runs (108 to 176 atoms): 584 to 805 s each on 16 vCPUs (AMD EPYC).", "r²SCAN relaxation in our DFT code, 2 runs (108 to 126 atoms): 113 to 168 s each on 16 vCPUs (AMD EPYC).", "r²SCAN single point in our DFT code (108 atoms): 375 s on 16 vCPUs (AMD EPYC).", "r²SCAN single point in our DFT code (126 atoms): 130 s on 16 vCPUs (AMD EPYC)."]}